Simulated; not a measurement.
{"series": "Si on the Ga site of amorphous InGaZnO₄ in a stack of amorphous SiO₂ on amorphous InGaZnO₄, by its depth at interface 2, amorphous InGaZnO₄ over amorphous SiO₂", "what_changes": "its depth, and with it the local bonds and strain, and the potential of any built-in field, which in a glass is an accident of this small cell", "about": "These values are gathered from the members' own records, and the series may have further members that aren't given here. A pair of members is compared in the methods that have both. The methods disagree on it if two put it in opposite orders, each by more than any stated margin, and it's otherwise too close to tell if one is within that margin. Signs are counted likewise. A percentage is null where the mean size is within the margin. Agreement between methods doesn't show that they're right.", "quantities": [{"quantity": "the formation energy of charge +1, in eV, with atoms exchanged with their elements and the Fermi level at the valence edge of amorphous InGaZnO₄", "methods_and_checks": ["Plane-wave PAW DFT, with waves that fade out about a cutoff of 510 eV and end at 561, the one k-point (¼, ¼, ¼) and 0.01 eV of Gaussian smearing. The meta-GGA r²SCAN and the screened hybrid HSE06 each relaxed all the atoms, at a fixed lattice. Each cell is a periodic stack of 200 to 350 atoms or so, and a charge's images are corrected for in a model of layered dielectrics. Each charge has the lowest form that a search found near that site with the charge kept at the defect. Where a level lies outside the stack's gap, one of its charges is only metastable, and may lie several eV over a form that gives its carrier to the bands. A layer's band edges are calculated apart, in the same functional on a k-mesh, and lined up by the potential at its inner atoms. They are the bulk material's, and lack a thin layer's confinement, though a monolayer's are those of the lone sheet. A crystal's have r²SCAN's shift from spin–orbit coupling, which nothing else has, and a glass's lie in the tails of its bands. Against 10 measured levels of dangling bonds at Si and SiC under SiO₂, HSE06 was 0.58 eV off on average (28% of the gap). That failed our check, as it did no better between like cases than predicting no change. On Si its +1/0 levels were on average 0.31 eV too low (28%), and its 0/−1 levels 0.13 eV too high (12%). On SiC those of a C adatom over a second-layer C, which may not be the measured centre, were 2.01 eV too high (62%). Against 46 measured levels of main-group defects in bulk crystals, placed in the middle of such stacks' channels, HSE06 gave a value for 43, and was 0.13 eV off on average (7% of the gap). That missed our marks, but beat predicting no change between like cases. Against 24 measured levels of transition metals placed likewise, HSE06 was 0.18 eV off on average (13% of the gap). That passed our check. Against 9 measured levels in insulators, which are less surely assigned, HSE06 gave a value for 7, and was 0.54 eV off on average (8% of the insulator's calculated gap), mostly too low. That missed our marks, but beat predicting no change between like cases. Against 36 measured valence offsets at insulators, HSE06 was 0.73 eV off on average (36% of their size), mostly too low. That missed our marks, but beat predicting no change between like cases. HSE06's isotropic hyperfine couplings were a median of 22% from 9 measured ones. That missed our marks, but beat predicting no change between like cases."], "members": [{"member": "0.7 Å into the amorphous InGaZnO₄ from interface 2, amorphous InGaZnO₄ over amorphous SiO₂ (at Ga8, which was bonded to four O)", "HSE06": -4.45, "HISS": -5.09, "r²SCAN": -3.56}, {"member": "1.8 Å into the amorphous InGaZnO₄ from interface 2, amorphous InGaZnO₄ over amorphous SiO₂ (at Ga6, which was bonded to five O)", "note": "In HSE06's charge +1 the atoms that have moved or rebonded reach nearly or right across the cell, so that form may need its own periodic images. ", "HSE06": -4.04, "HISS": -4.78, "r²SCAN": -3.14}, {"member": "3.0 Å into the amorphous InGaZnO₄ from interface 2, amorphous InGaZnO₄ over amorphous SiO₂ (at Ga15, which was bonded to four O)", "HSE06": -5.33, "HISS": -6.0, "r²SCAN": -4.38}, {"member": "3.7 Å into the amorphous InGaZnO₄ from interface 2, amorphous InGaZnO₄ over amorphous SiO₂ (at Ga12, which was bonded to five O)", "HSE06": -5.61, "HISS": -6.37, "r²SCAN": -4.64}, {"member": "6.2 Å into the amorphous InGaZnO₄ from interface 2, amorphous InGaZnO₄ over amorphous SiO₂ (at Ga2, which was bonded to five O)", "note": "In a cell of twice the area, charge +1 relaxed to other bonds, which is part of its change there.", "HSE06": -4.95, "HISS": -5.51, "r²SCAN": -4.0}], "agreement": {"margin": 0.05, "all methods": {"on_each_member's_sign": {"agree": 5, "disagree": 0}, "on_each_pair's_order": {"agree": 10, "disagree": 0}}, "HISS against HSE06": {"on_each_member's_sign": {"agree": 5, "disagree": 0}, "on_each_pair's_order": {"agree": 10, "disagree": 0}, "mean_difference": -0.674, "mean_absolute_difference_as_percent_of_the_mean_size": 13.8, "mean_absolute_difference_in_changes_between_members_as_percent_of_their_mean_size": 12.4}, "r²SCAN against HSE06": {"on_each_member's_sign": {"agree": 5, "disagree": 0}, "on_each_pair's_order": {"agree": 10, "disagree": 0}, "mean_difference": 0.932, "mean_absolute_difference_as_percent_of_the_mean_size": 19.1, "mean_absolute_difference_in_changes_between_members_as_percent_of_their_mean_size": 5.2}}}]}